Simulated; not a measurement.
{"material": "monolayer MoS₂ on NbS₂", "family": "contacts to monolayer semiconductors", "design": {"channel": "MoS2", "contact": "NbS2", "face": null}, "system": "monolayer MoS₂ on NbS₂", "channel": "MoS₂", "contact": "NbS₂", "contact_structure": "2H", "contact_face": "(0001)", "method": "One unstrained sheet on a slab of the contact, relaxed in r²SCAN+rVV10 by our DFT code, with 0.1 eV of Gaussian smearing, from a structure that the learned potential PET-MAD had chosen and relaxed. The free sheet's HSE06 band edges, with spin–orbit shifts from r²SCAN in VASP, are placed by the electrostatic potential at the sheet's innermost atoms. The values are the cells' weighted mean.", "check_against_measurements": {"summary": "Against published spectra of 18 monolayers on clean conductors (such as those of Bruix et al.), hole barriers were 0.20 eV off (root mean square, and 0.64 at worst), and the change from one channel to another 0.13 eV off, while three monolayer transistors' electron barriers (Xing et al. and Liu et al.) were 0.16 to 0.63 eV under the calculated ones. The change from one contact to another is much less sure: in those spectra it was 0.23 eV off, no better than predicting no change (0.20), and in devices, mostly of thicker flakes that were calculated as one sheet, it was 0.34 eV off against 0.42, a gain that rests on one laboratory's series, with only 5 of 14 large calculated changes measured at half their size or more. One more measured contact gave no result, as its relaxation didn't settle. A later comparison, with one spectrum each of MoSSe, WSSe, PtTe₂, phosphorene, arsenene and PbI₂ (such as that of Sakano et al.), was worse: their hole barriers were 0.38 eV off (0.73 for phosphorene), and a change of channel 0.41 eV, against 0.73 for predicting none. Beyond those, only the dichalcogenides of Mo and W, PtSe₂, InSe and GaSe were compared. The other properties, the metallic compounds and most of the other contacts weren't.", "properties": {"electron barrier": {"bar": "missed, with an error of 0.23 eV in a change of contact in spectra, against 0.20 for predicting no change, though it met the bar in devices and, over all the spectra, for a change of channel", "least_change_taken_as_resolved": "0.45 eV"}, "hole barrier": {"bar": "missed, with an error of 0.23 eV in a change of contact in spectra, against 0.20 for predicting no change, though it met the bar in devices and, over all the spectra, for a change of channel", "least_change_taken_as_resolved": "0.45 eV"}}, "failed": {"a barrier's change between two contacts, against spectra": "an error in a change of 0.23 eV, against a bar of 0.40 and 0.20 for predicting no change, though it beat that against devices"}}, "limits": "This is an ideal, clean and static contact to an undoped sheet, unlike a metal that is evaporated straight onto one. The free sheet's edges are moved rigidly, which leaves out the contact's screening of the gap and the mixing of their states. Barriers read from transistors can be far lower. Only pure Fe, Co and Ni have spin, and no charge density wave is looked for, though a contact's free top layer can relax into one. The sheet can shift one thin slab's work function by up to about 0.3 eV.", "definitions": "The electron barrier is the sheet's conduction edge less the Fermi level, and the hole barrier the Fermi level less its valence edge. The spacing is between the two facing planes of atoms. The work of separation parts the two without letting either relax.", "free_sheet": {"structure": "2H", "lattice_A": [3.172, 3.172], "ionisation_energy_eV": 6.305, "electron_affinity_eV": 4.228}, "values": {"electron_barrier_eV": 1.72, "hole_barrier_eV": 0.358, "work_function_of_slab_underside_eV": 6.298, "vacuum_level_change_on_adding_sheet_eV": -0.347, "rigid_work_of_separation_J_per_m2": 0.309, "spacing_between_outer_planes_A": 3.266}, "cells": [{"contact_thickness": "2 layers", "contact_strains": [-0.0011, -0.0011], "area_A2": 183.02, "weight": 1, "values": {"electron_barrier_eV": 1.72, "hole_barrier_eV": 0.358, "work_function_of_slab_underside_eV": 6.298, "vacuum_level_change_on_adding_sheet_eV": -0.347, "rigid_work_of_separation_J_per_m2": 0.309, "spacing_between_outer_planes_A": 3.266}, "largest_force_eV_per_A": 0.028, "structure_from_learned_potential": {"cell_A": [[-4.758, 13.736, 0.0], [-9.517, -10.989, 0.0], [0.0, 0.0, 29.67]], "symbols": ["Mo", "S", "S", "Mo", "S", "S", "Mo", "S", "S", "Mo", "S", "S", "Mo", "S", "S", "Mo", "S", "S", "Mo", "S", "S", "Mo", "S", "S", "Mo", "S", "S", "Mo", "S", "S", "Mo", "S", "S", "Mo", "S", "S", "Mo", "S", "S", "Mo", "S", "S", "Mo", "S", "S", "Mo", "S", "S", "Mo", "S", "S", "Mo", "S", "S", "Mo", "S", "S", "Mo", "S", "S", "Mo", "S", "S", "S", "S", "S", "S", "S", "S", "S", "S", "S", "S", "S", "S", "S", "S", "S", "S", "S", "S", "S", "Nb", "Nb", "Nb", "Nb", "Nb", "Nb", "Nb", "Nb", "Nb", "Nb", "Nb", "Nb", "Nb", "Nb", "Nb", "Nb", "Nb", "Nb", "Nb", "S", "S", "S", "S", "S", "S", "S", "S", "S", "S", "S", "S", "S", "S", "S", "S", "S", "S", "S", "S", "S", "S", "S", "S", "S", "S", "S", "S", "S", "S", "S", "S", "S", "S", "S", "S", "S", "S", "Nb", "Nb", "Nb", "Nb", "Nb", "Nb", "Nb", "Nb", "Nb", "Nb", "Nb", "Nb", "Nb", "Nb", "Nb", "Nb", "Nb", "Nb", "Nb", "S", "S", "S", "S", "S", "S", "S", "S", "S", "S", "S", "S", "S", "S", "S", "S", "S", "S", "S"], "positions_A": [[-22.011, -5.321, 21.11], [-22.012, -3.491, 22.669], [-22.013, -3.488, 19.554], [-23.596, -2.574, 21.111], [-23.597, -0.742, 22.669], [-23.598, -0.736, 19.557], [-25.184, 0.173, 21.112], [-25.182, 2.004, 22.668], [-25.18, 2.002, 19.553], [-26.765, 2.92, 21.111], [-26.769, 4.752, 22.668], [-26.77, 4.754, 19.552], [-20.424, -2.58, 21.113], [-20.424, -0.744, 22.669], [-20.424, -0.752, 19.561], [-22.009, 0.173, 21.112], [-22.009, 2.005, 22.668], [-22.001, 2.006, 19.556], [-23.596, 2.917, 21.11], [-23.598, 4.75, 22.668], [-23.602, 4.749, 19.558], [-25.184, 5.667, 21.111], [-25.182, 7.5, 22.668], [-25.176, 7.506, 19.56], [-18.837, 0.172, 21.11], [-18.838, 2.003, 22.667], [-18.839, 2.003, 19.552], [-20.421, 2.92, 21.11], [-20.424, 4.752, 22.668], [-20.424, 4.752, 19.551], [-22.01, 5.664, 21.111], [-22.008, 7.497, 22.668], [-22.006, 7.492, 19.556], [-23.592, 8.414, 21.112], [-23.596, 10.246, 22.67], [-23.593, 10.246, 19.553], [-17.252, 2.917, 21.11], [-17.252, 4.751, 22.668], [-17.254, 4.754, 19.564], [-18.84, 5.669, 21.111], [-18.838, 7.5, 22.668], [-18.832, 7.503, 19.554], [-20.423, 8.413, 21.109], [-20.425, 10.245, 22.669], [-20.431, 10.25, 19.557], [-22.012, 11.163, 21.112], [-22.01, 12.995, 22.668], [-22.006, 12.996, 19.554], [-14.08, 2.918, 21.11], [-14.079, 4.751, 22.668], [-14.078, 4.746, 19.554], [-15.663, 5.666, 21.111], [-15.664, 7.498, 22.669], [-15.659, 7.498, 19.555], [-17.25, 8.412, 21.112], [-17.252, 10.245, 22.669], [-17.253, 10.241, 19.555], [-18.838, 11.158, 21.112], [-18.837, 12.993, 22.668], [-18.83, 12.991, 19.562], [-20.423, 13.909, 21.111], [-20.425, 15.74, 22.668], [-20.422, 15.74, 19.552], [-9.277, -7.658, 16.228], [-6.273, -6.218, 16.232], [-9.021, -4.348, 16.226], [-11.78, -2.451, 16.23], [-6.021, -2.879, 16.22], [-8.788, -1.016, 16.228], [-11.528, 0.865, 16.232], [-3.017, -1.447, 16.229], [-5.771, 0.432, 16.232], [-8.518, 2.32, 16.225], [-11.288, 4.184, 16.221], [-0.011, 0.002, 16.231], [-2.762, 1.878, 16.214], [-5.525, 3.758, 16.23], [-8.28, 5.645, 16.227], [-2.524, 5.205, 16.229], [-5.262, 7.08, 16.227], [-8.025, 8.961, 16.231], [-5.031, 10.413, 16.218], [-8.189, -6.075, 14.664], [-5.184, -4.627, 14.673], [-7.943, -2.747, 14.668], [-10.696, -0.867, 14.664], [-4.933, -1.298, 14.663], [-7.689, 0.579, 14.672], [-10.444, 2.455, 14.667], [-1.927, 0.142, 14.664], [-4.688, 2.023, 14.668], [-7.437, 3.907, 14.666], [-10.196, 5.786, 14.669], [-8.443, -9.4, 14.666], [-1.677, 3.475, 14.665], [-4.435, 5.349, 14.665], [-7.188, 7.229, 14.67], [-10.946, -4.194, 14.675], [-4.181, 8.675, 14.669], [-6.944, 10.555, 14.664], [-13.448, 1.015, 14.671], [-9.277, -7.666, 13.109], [-6.268, -6.218, 13.112], [-9.029, -4.34, 13.112], [-11.781, -2.463, 13.113], [-6.021, -2.895, 13.112], [-8.775, -1.013, 13.112], [-11.532, 0.867, 13.111], [-3.015, -1.447, 13.108], [-5.774, 0.434, 13.112], [-8.524, 2.311, 13.112], [-11.28, 4.19, 13.112], [-0.009, -0.004, 13.111], [-2.765, 1.878, 13.111], [-5.52, 3.756, 13.11], [-8.276, 5.64, 13.112], [-2.514, 5.207, 13.112], [-5.269, 7.084, 13.112], [-8.027, 8.96, 13.112], [-5.019, 10.41, 13.112], [-10.101, -5.928, 10.117], [-7.096, -4.482, 10.117], [-9.851, -2.603, 10.117], [-12.606, -0.723, 10.117], [-6.846, -1.157, 10.117], [-9.6, 0.723, 10.117], [-12.355, 2.603, 10.117], [-3.84, 0.289, 10.117], [-6.595, 2.169, 10.117], [-9.35, 4.049, 10.117], [-7.346, -7.808, 10.117], [-0.835, 1.735, 10.117], [-3.59, 3.615, 10.117], [-6.345, 5.495, 10.117], [-9.1, 7.374, 10.117], [-3.339, 6.94, 10.117], [-6.094, 8.82, 10.117], [-4.091, -3.036, 10.117], [-5.844, 12.146, 10.117], [-8.181, -6.073, 8.565], [-5.176, -4.627, 8.565], [-7.931, -2.747, 8.565], [-10.686, -0.868, 8.565], [-4.925, -1.301, 8.565], [-7.68, 0.578, 8.565], [-10.435, 2.458, 8.565], [-1.92, 0.145, 8.565], [-4.675, 2.024, 8.565], [-7.43, 3.904, 8.565], [-10.185, 5.784, 8.565], [-8.432, -9.399, 8.565], [-1.67, 3.47, 8.565], [-4.424, 5.35, 8.565], [-7.179, 7.23, 8.565], [-10.936, -4.193, 8.565], [-4.174, 8.676, 8.565], [-6.929, 10.555, 8.565], [-13.44, 1.012, 8.565], [-10.101, -5.928, 7.0], [-7.096, -4.482, 7.0], [-9.851, -2.603, 7.0], [-12.606, -0.723, 7.0], [-6.846, -1.157, 7.0], [-9.6, 0.723, 7.0], [-12.355, 2.603, 7.0], [-3.84, 0.289, 7.0], [-6.595, 2.169, 7.0], [-9.35, 4.049, 7.0], [-7.346, -7.808, 7.0], [-0.835, 1.735, 7.0], [-3.59, 3.615, 7.0], [-6.345, 5.495, 7.0], [-9.1, 7.374, 7.0], [-3.339, 6.94, 7.0], [-6.094, 8.82, 7.0], [-4.091, -3.036, 7.0], [-5.844, 12.146, 7.0]]}, "structure_after_dft": {"cell_A": [[-4.758, 13.736, 0.0], [-9.517, -10.989, 0.0], [0.0, 0.0, 29.67]], "symbols": ["Mo", "S", "S", "Mo", "S", "S", "Mo", "S", "S", "Mo", "S", "S", "Mo", "S", "S", "Mo", "S", "S", "Mo", "S", "S", "Mo", "S", "S", "Mo", "S", "S", "Mo", "S", "S", "Mo", "S", "S", "Mo", "S", "S", "Mo", "S", "S", "Mo", "S", "S", "Mo", "S", "S", "Mo", "S", "S", "Mo", "S", "S", "Mo", "S", "S", "Mo", "S", "S", "Mo", "S", "S", "Mo", "S", "S", "S", "S", "S", "S", "S", "S", "S", "S", "S", "S", "S", "S", "S", "S", "S", "S", "S", "S", "S", "Nb", "Nb", "Nb", "Nb", "Nb", "Nb", "Nb", "Nb", "Nb", "Nb", "Nb", "Nb", "Nb", "Nb", "Nb", "Nb", "Nb", "Nb", "Nb", "S", "S", "S", "S", "S", "S", "S", "S", "S", "S", "S", "S", "S", "S", "S", "S", "S", "S", "S", "S", "S", "S", "S", "S", "S", "S", "S", "S", "S", "S", "S", "S", "S", "S", "S", "S", "S", "S", "Nb", "Nb", "Nb", "Nb", "Nb", "Nb", "Nb", "Nb", "Nb", "Nb", "Nb", "Nb", "Nb", "Nb", "Nb", "Nb", "Nb", "Nb", "Nb", "S", "S", "S", "S", "S", "S", "S", "S", "S", "S", "S", "S", "S", "S", "S", "S", "S", "S", "S"], "positions_A": [[-22.011, -5.322, 21.037], [-22.012, -3.492, 22.594], [-22.014, -3.49, 19.48], [-23.595, -2.572, 21.038], [-23.597, -0.74, 22.595], [-23.599, -0.735, 19.488], [-25.186, 0.173, 21.039], [-25.181, 2.004, 22.594], [-25.18, 2.002, 19.479], [-26.764, 2.922, 21.039], [-26.768, 4.752, 22.595], [-26.77, 4.755, 19.481], [-20.424, -2.58, 21.04], [-20.423, -0.746, 22.595], [-20.425, -0.752, 19.493], [-22.008, 0.174, 21.04], [-22.007, 2.005, 22.595], [-22.0, 2.006, 19.485], [-23.595, 2.917, 21.038], [-23.599, 4.749, 22.595], [-23.604, 4.748, 19.489], [-25.184, 5.669, 21.04], [-25.181, 7.502, 22.595], [-25.176, 7.506, 19.492], [-18.837, 0.172, 21.038], [-18.837, 2.003, 22.594], [-18.838, 2.003, 19.48], [-20.42, 2.922, 21.039], [-20.424, 4.752, 22.595], [-20.425, 4.752, 19.48], [-22.012, 5.663, 21.039], [-22.006, 7.496, 22.595], [-22.006, 7.491, 19.486], [-23.59, 8.415, 21.04], [-23.595, 10.246, 22.596], [-23.593, 10.245, 19.48], [-17.252, 2.918, 21.038], [-17.252, 4.751, 22.596], [-17.255, 4.754, 19.497], [-18.84, 5.67, 21.04], [-18.837, 7.501, 22.594], [-18.833, 7.502, 19.481], [-20.422, 8.415, 21.037], [-20.426, 10.246, 22.595], [-20.431, 10.25, 19.487], [-22.012, 11.165, 21.039], [-22.009, 12.996, 22.594], [-22.008, 12.997, 19.482], [-14.08, 2.918, 21.039], [-14.078, 4.75, 22.595], [-14.079, 4.745, 19.482], [-15.663, 5.666, 21.04], [-15.662, 7.498, 22.595], [-15.658, 7.497, 19.484], [-17.248, 8.412, 21.039], [-17.252, 10.243, 22.595], [-17.254, 10.239, 19.483], [-18.838, 11.158, 21.04], [-18.834, 12.993, 22.595], [-18.83, 12.99, 19.495], [-20.421, 13.909, 21.039], [-20.424, 15.739, 22.595], [-20.423, 15.739, 19.48], [-9.27, -7.656, 16.222], [-6.264, -6.217, 16.222], [-9.015, -4.351, 16.217], [-11.77, -2.452, 16.222], [-6.012, -2.881, 16.212], [-8.781, -1.016, 16.219], [-11.522, 0.865, 16.224], [-3.01, -1.449, 16.224], [-5.766, 0.43, 16.226], [-8.508, 2.319, 16.218], [-11.279, 4.183, 16.214], [-0.001, 0.002, 16.226], [-2.753, 1.876, 16.208], [-5.518, 3.758, 16.223], [-8.275, 5.647, 16.218], [-2.518, 5.209, 16.222], [-5.254, 7.079, 16.216], [-8.018, 8.958, 16.221], [-5.024, 10.412, 16.21], [-8.181, -6.076, 14.655], [-5.182, -4.624, 14.664], [-7.935, -2.75, 14.664], [-10.693, -0.865, 14.655], [-4.927, -1.299, 14.658], [-7.687, 0.576, 14.667], [-10.434, 2.455, 14.663], [-1.924, 0.14, 14.663], [-4.676, 2.024, 14.666], [-7.435, 3.909, 14.66], [-10.195, 5.779, 14.663], [-8.436, -9.394, 14.663], [-1.677, 3.473, 14.664], [-4.43, 5.344, 14.657], [-7.178, 7.229, 14.661], [-10.939, -4.194, 14.668], [-4.177, 8.678, 14.663], [-6.937, 10.554, 14.658], [-13.445, 1.009, 14.666], [-9.273, -7.664, 13.108], [-6.26, -6.218, 13.108], [-9.02, -4.339, 13.108], [-11.774, -2.461, 13.109], [-6.016, -2.89, 13.107], [-8.769, -1.014, 13.109], [-11.526, 0.87, 13.109], [-3.008, -1.446, 13.106], [-5.767, 0.436, 13.112], [-8.516, 2.312, 13.109], [-11.275, 4.189, 13.108], [-0.002, -0.001, 13.114], [-2.758, 1.879, 13.108], [-5.515, 3.755, 13.108], [-8.272, 5.642, 13.109], [-2.508, 5.207, 13.11], [-5.259, 7.085, 13.107], [-8.02, 8.961, 13.109], [-5.014, 10.411, 13.107], [-10.101, -5.928, 10.197], [-7.096, -4.482, 10.197], [-9.851, -2.603, 10.197], [-12.606, -0.723, 10.197], [-6.846, -1.157, 10.197], [-9.6, 0.723, 10.197], [-12.355, 2.603, 10.197], [-3.84, 0.289, 10.197], [-6.595, 2.169, 10.197], [-9.35, 4.049, 10.197], [-7.346, -7.808, 10.197], [-0.835, 1.735, 10.197], [-3.59, 3.615, 10.197], [-6.345, 5.495, 10.197], [-9.1, 7.374, 10.197], [-3.339, 6.94, 10.197], [-6.094, 8.82, 10.197], [-4.091, -3.036, 10.197], [-5.844, 12.146, 10.197], [-8.181, -6.073, 8.649], [-5.176, -4.627, 8.649], [-7.931, -2.747, 8.649], [-10.686, -0.868, 8.649], [-4.925, -1.301, 8.649], [-7.68, 0.578, 8.649], [-10.435, 2.458, 8.649], [-1.92, 0.145, 8.649], [-4.675, 2.024, 8.649], [-7.43, 3.904, 8.649], [-10.185, 5.784, 8.649], [-8.432, -9.399, 8.649], [-1.67, 3.47, 8.649], [-4.424, 5.35, 8.649], [-7.179, 7.23, 8.649], [-10.936, -4.193, 8.649], [-4.174, 8.676, 8.649], [-6.929, 10.555, 8.649], [-13.44, 1.012, 8.649], [-10.101, -5.928, 7.086], [-7.096, -4.482, 7.086], [-9.851, -2.603, 7.086], [-12.606, -0.723, 7.086], [-6.846, -1.157, 7.086], [-9.6, 0.723, 7.086], [-12.355, 2.603, 7.086], [-3.84, 0.289, 7.086], [-6.595, 2.169, 7.086], [-9.35, 4.049, 7.086], [-7.346, -7.808, 7.086], [-0.835, 1.735, 7.086], [-3.59, 3.615, 7.086], [-6.345, 5.495, 7.086], [-9.1, 7.374, 7.086], [-3.339, 6.94, 7.086], [-6.094, 8.82, 7.086], [-4.091, -3.036, 7.086], [-5.844, 12.146, 7.086]]}}], "run_times": ["starting structure from the learned potential PET-MAD (177 atoms): 52 s on 16 vCPUs (Intel Xeon).", "r²SCAN+rVV10 relaxation in our DFT code (177 atoms): 1,199 s on 60 vCPUs (AMD EPYC).", "r²SCAN+rVV10 single point in our DFT code (177 atoms): 213 s on 60 vCPUs (AMD EPYC).", "r²SCAN+rVV10 single points on the whole and its two parts in our DFT code (177 atoms): 295 s on 60 vCPUs (AMD EPYC)."]}